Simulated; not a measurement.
{"formula": "SrCuN", "space_group": "Pnma", "property": "elastic stiffness", "method": {"name": "r²SCAN, from the stresses under strains of about 1% with the atoms relaxed, at 0 K", "program": "dft", "known_error": "In our tests of r²SCAN on semiconductors and insulators without moments, the bulk modulus was typically 6% from the measured one (167 crystals), and the shear modulus 4%, mostly too high (57). The strained cells have tetrahedra with Blöchl's correction."}, "notes": ["The constants are the independent ones, in Voigt's notation, with x along a and y in the plane of a and b.", "The first three moduli are a polycrystal's, as Hill's means of Reuss's and Voigt's bounds, and they give the sound speeds and the Debye temperature. The hydrostatic bulk modulus is a single crystal's, in the limit of zero pressure. The minimum conductivity is Cahill's estimate of what vibrations alone would carry in the same solid fully disordered, at high temperature, and isn't the crystal's.", "An elastically stable crystal can still have unstable vibrations."], "caution": "The crystal's structure or ground state is in some doubt; see the notes after the results.", "structure": {"cell": {"a": 9.035, "b": 13.188, "c": 5.362}, "sites": [["Sr", "4c", 0.0199, 0.25, 0.0032], ["Sr", "8d", 0.1613, 0.5863, 0.5169], ["Cu", "4a", 0, 0, 0], ["Cu", "8d", 0.176, 0.1572, 0.5166], ["N", "4c", 0.2557, 0.25, 0.2878], ["N", "8d", 0.0868, 0.0803, 0.7611]], "relaxed_in": "r²SCAN", "starting_structure": "a measured one from the Crystallography Open Database"}, "values": {"bulk_modulus_GPa": 74.0, "shear_modulus_GPa": 36.8, "young_modulus_GPa": 94.6, "poisson_ratio": 0.29, "elastically_stable": true, "elastic_constants_GPa": {"C11": 114, "C12": 47.8, "C13": 57.0, "C22": 113, "C23": 57.2, "C33": 116, "C44": 48.6, "C55": 39.9, "C66": 38.5}, "density_g_per_cm3": 5.15, "hydrostatic_bulk_modulus_GPa": 73.9, "bulk_modulus_bounds_GPa": [73.9, 74.1], "shear_modulus_bounds_GPa": [36.1, 37.5], "universal_anisotropy_index": 0.2, "bulk_over_shear_modulus": 2.01, "young_moduli_along_x_y_z_GPa": [81.2, 80.4, 75.6], "linear_compressibilities_along_x_y_z_per_TPa": [4.81, 4.85, 3.86], "longitudinal_sound_speed_km_per_s": 4.89, "transverse_sound_speed_km_per_s": 2.67, "mean_sound_speed_km_per_s": 2.98, "debye_temperature_K": 340, "minimum_lattice_thermal_conductivity_W_per_m_K": 0.84}, "ground_state": {"method": "r²SCAN", "program": "dft", "energy_above_hull_meV_per_atom": 0, "magnetic_order": "none"}, "notes_on_the_results": {"notes": ["The remaining notes are on the crystal's structure and ground state.", "In r²SCAN, a gap as narrow as this crystal's is often half the real one, or less."]}, "run_times": {"this_property": ["r²SCAN relaxation in a fixed cell for the elastic constants, 7 runs (36 atoms, 420 k-points): from 99 s (3 steps) to 2.9 min (5 steps) on 16 vCPUs (AMD EPYC), summing to 17 min.", "r²SCAN single point for the elastic constants (36 atoms, 420 k-points): 71 s on 16 vCPUs (AMD EPYC).", "Together these used 4.7 vCPU-hours."]}}